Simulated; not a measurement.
{"material": "amorphous SiO₂/largely crystalline HfO₂ with an oxide layer of 50% Ca and 50% Sr", "family": "dipole layers between amorphous silica and largely crystalline hafnia", "design": {"dopant": "Sr", "codopant": "Ca", "share": 50}, "added_cations_1e14_per_cm2": {"Ca": 3.63, "Sr": 3.63}, "method": "Learned potentials made this structure. NEP89 quenched the two films, and PET-MAD relaxed them, and then, with every mass set to 25 u, melted the middle of the stack at 5000 K, held it at 3200 K for 4.5 ps, cooled it to 1400 K in 9 ps and then to 100 K, and relaxed it. r²SCAN at 500 eV (PAW, Γ point, dipole correction) then relaxed it for up to 12 steps, towards 0.12 eV/Å. Atoms tagged 0 stayed where the potentials put them, and those tagged 2 moved as one body. The undoped stacks' and crystalline oxides' values were calculated beforehand in the DFT code, with the same PAW files. A threshold shift is the vacuum step of a blank, which is the same stack with a layer of HfO₂, less this stack's.", "check_against_measurements": "This method missed its check: for six elements, differences between mean shifts were 0.32 V off, where 0.25 was allowed and predicting no change gives 0.44. That supports a large change's direction, and not its size. The other quantities are unchecked. No measured shift was compared for Ca. Measured with Sr alone, in other stacks: the most negative of five caps of unknown dose (Kirsch et al., Applied Physics Letters, 2008), whose shifts were 0.25 to 0.6 V in size (Sivasubramani et al., VLSI Symposium 2007).", "limits": "There is no silicon channel, gate metal or fixed charge, and the layer was put at the interface by hand. The potentials have no explicit long-range electrostatics. PET-MAD's energies favour large dipoles more than r²SCAN's do, so it probably exaggerates differences between layers. The slab's free faces can set its gap. The melt's height is fixed by an assumed volume for each oxide, which the added thickness mostly repeats.", "note": "This is one small glass. Its step scatters from glass to glass by 0.6 to 1.2 V, depending on the layer, so only the mean of many is a prediction. A state's shares are as the DFT code divides it among the atoms, and another division would give other shares.", "zero_of_the_shifts": "The blank only adds HfO₂ to HfO₂, which should shift nothing, yet its vacuum step lies 0.26 ± 0.05 V from that of the stack with no layer, for an unknown cause. So the zero of these shifts is unsure by about that much, and those from the blank were mostly more negative than the measured ones.", "threshold_shift_of_all_cells_V": {"mean": -1.178, "standard_error": 0.075, "cells": 127, "mean_from_the_stack_with_no_layer": -0.917}, "r2SCAN": {"vacuum_step_hafnia_less_silica_eV": -0.383, "slab_gap_eV": 4.376, "highest_filled_state_shares": {"Si": 0.02, "O": 0.94, "Hf": 0.01, "Ca": 0.03, "Sr": 0.01}, "lowest_empty_state_shares": {"Si": 0.0, "O": 0.39, "Hf": 0.61, "Ca": 0.0, "Sr": 0.0}, "threshold_shift_V": -1.233, "largest_force_left_eV_per_angstrom": 0.079, "dopants": {"Ca": {"effective_coordination_number": 4.97, "oxygen_bond_angstrom": 2.338, "share_of_its_oxygens_on_Si": 0.67, "share_of_its_oxygens_on_Hf": 0.43}, "Sr": {"effective_coordination_number": 5.91, "oxygen_bond_angstrom": 2.549, "share_of_its_oxygens_on_Si": 0.83, "share_of_its_oxygens_on_Hf": 0.25}}, "Si_O_Si_bridges": 39, "oxygens_on_one_Si": 18, "O_O_bonds": 0}, "structure_from_the_learned_potentials": {"cell_angstrom": [10.5, 10.5, 29.0], "elements": "Si O Si O O O O O O Si O O O O Si Si O Si O Si O O O O Si O Si Si O O Si O O Si Si Si O O O Si O Si O O O Si Si Si Si O O O O O O O O O O O Si Si O O Si O O Si O O O O Hf O O O O O O O O O O O Hf Hf Hf O Hf O O O O O Hf Hf O O Hf O Hf O O O Hf O O O O Hf Hf O O Hf O O O O Hf Hf O O Hf Hf O O Hf O O Hf O O O Hf Hf O O O Hf O Hf O Hf O Ca Sr O O Sr Sr O O O O O Ca Sr O Ca Ca", "tags": "1110101011001010111000011000011000001001101011011110011011100010000111001111212221121112122211122121222212112221222121112112111221111221122122221111111111111111", "positions_angstrom": [[6.441, 2.26, 16.412], [10.285, 0.67, 10.343], [1.823, 1.881, 12.528], [9.895, 1.526, 6.321], [5.731, 3.397, 12.529], [2.95, 8.216, 5.599], [3.454, 2.137, 12.635], [3.954, 6.67, 9.024], [5.738, 10.203, 12.051], [8.818, 8.935, 14.897], [7.539, 0.433, 5.553], [5.524, 9.154, 5.524], [1.603, 0.319, 12.602], [8.316, 4.594, 7.965], [6.543, 9.307, 11.027], [4.426, 3.384, 8.847], [3.286, 4.713, 11.979], [7.221, 4.673, 9.178], [1.058, 2.81, 13.658], [0.412, 2.685, 6.864], [1.203, 8.597, 7.51], [1.874, 0.763, 8.489], [1.94, 2.366, 6.448], [7.319, 6.208, 9.762], [7.848, 6.573, 11.288], [10.326, 4.081, 6.299], [7.068, 9.426, 5.994], [8.041, 10.284, 8.594], [0.317, 2.795, 8.493], [5.369, 8.672, 10.098], [1.261, 3.986, 14.914], [9.375, 7.399, 7.545], [2.1, 6.208, 7.093], [9.219, 7.242, 5.927], [4.06, 9.236, 6.254], [2.875, 1.327, 7.299], [0.798, 5.344, 14.181], [3.12, 4.274, 8.519], [8.546, 5.795, 5.602], [7.186, 4.035, 12.172], [8.846, 10.19, 13.851], [1.636, 7.568, 6.321], [7.492, 8.142, 11.605], [5.764, 4.244, 8.494], [7.483, 3.777, 10.532], [4.217, 3.46, 11.942], [8.265, 1.59, 6.43], [4.142, 8.214, 9.216], [1.536, 7.691, 10.528], [4.436, 2.836, 10.373], [7.544, 10.189, 10.103], [0.289, 7.352, 5.394], [3.415, 0.221, 6.255], [9.351, 6.297, 11.694], [2.776, 8.68, 10.008], [9.588, 9.929, 8.258], [6.941, 5.674, 12.326], [6.784, 1.322, 15.182], [7.303, 8.22, 14.75], [7.849, 1.303, 8.008], [10.303, 8.498, 8.308], [2.657, 5.803, 8.568], [1.605, 6.212, 9.745], [7.112, 9.356, 7.626], [8.732, 4.411, 6.421], [4.313, 8.902, 7.805], [8.168, 8.371, 5.393], [0.77, 1.608, 9.577], [1.541, 2.404, 10.909], [0.135, 8.27, 9.888], [4.19, 2.051, 7.944], [7.878, 3.098, 5.928], [3.938, 9.43, 17.572], [0.712, 5.746, 19.918], [2.412, 8.227, 17.34], [10.038, 7.931, 14.581], [0.708, 4.259, 23.606], [3.973, 3.016, 18.783], [4.209, 4.259, 23.606], [0.709, 9.508, 23.607], [9.461, 1.85, 21.597], [4.275, 0.65, 19.99], [0.21, 3.704, 16.131], [7.709, 9.507, 23.606], [7.794, 10.16, 18.041], [6.037, 7.25, 16.136], [5.727, 7.101, 19.484], [4.21, 9.507, 23.606], [2.423, 7.066, 19.294], [5.96, 9.825, 21.787], [5.958, 1.852, 21.597], [9.46, 9.824, 21.786], [8.685, 8.892, 19.178], [6.639, 3.742, 19.129], [4.018, 4.671, 16.918], [2.458, 8.357, 23.177], [4.206, 7.067, 23.544], [4.168, 5.943, 20.004], [9.46, 3.108, 23.179], [2.722, 3.989, 15.539], [4.21, 5.692, 22.076], [7.711, 4.258, 23.607], [7.712, 7.066, 23.547], [4.211, 1.818, 23.554], [9.582, 7.181, 19.518], [2.459, 4.576, 21.788], [4.08, 8.365, 19.315], [9.562, 6.089, 17.803], [9.46, 4.572, 21.784], [5.96, 3.107, 23.18], [9.46, 8.356, 23.178], [6.171, 1.138, 17.678], [0.709, 7.066, 23.551], [4.211, 0.445, 22.081], [2.454, 7.103, 21.593], [2.333, 5.532, 17.862], [0.71, 1.817, 23.552], [6.219, 8.549, 17.873], [7.713, 4.863, 17.855], [0.485, 4.598, 18.053], [2.461, 1.855, 21.599], [7.76, 3.173, 16.671], [9.651, 1.962, 19.482], [2.459, 3.109, 23.181], [0.714, 0.648, 19.956], [0.805, 8.236, 19.461], [2.588, 1.67, 19.377], [5.961, 4.575, 21.789], [5.96, 7.1, 21.595], [5.756, 2.112, 19.492], [7.656, 6.221, 19.794], [2.629, 0.441, 17.774], [9.391, 0.939, 17.834], [7.711, 0.442, 22.079], [0.709, 5.694, 22.077], [7.681, 0.917, 19.856], [9.238, 3.805, 18.83], [7.709, 1.816, 23.549], [0.711, 0.445, 22.08], [1.047, 2.936, 18.981], [7.712, 5.692, 22.077], [9.463, 7.1, 21.595], [5.959, 8.357, 23.177], [2.46, 9.828, 21.789], [10.186, 9.624, 12.05], [9.083, 1.997, 14.858], [4.689, 9.022, 15.755], [8.392, 3.651, 13.14], [0.826, 4.9, 11.774], [3.727, 0.376, 10.898], [7.506, 5.89, 16.046], [5.196, 3.239, 16.304], [1.475, 7.639, 12.09], [8.845, 9.445, 16.448], [5.703, 5.906, 17.839], [8.912, 5.911, 14.202], [2.106, 7.348, 14.703], [4.378, 6.231, 15.675], [0.579, 9.798, 17.934], [6.052, 10.076, 14.223]]}, "structure_after_r2SCAN": {"cell_angstrom": [10.5, 10.5, 29.0], "elements": "Si O Si O O O O O O Si O O O O Si Si O Si O Si O O O O Si O Si Si O O Si O O Si Si Si O O O Si O Si O O O Si Si Si Si O O O O O O O O O O O Si Si O O Si O O Si O O O O Hf O O O O O O O O O O O Hf Hf Hf O Hf O O O O O Hf Hf O O Hf O Hf O O O Hf O O O O Hf Hf O O Hf O O O O Hf Hf O O Hf Hf O O Hf O O Hf O O O Hf Hf O O O Hf O Hf O Hf O Ca Sr O O Sr Sr O O O O O Ca Sr O Ca Ca", "tags": "1110101011001010111000011000011000001001101011011110011011100010000111001111212221121112122211122121222212112221222121112112111221111221122122221111111111111111", "positions_angstrom": [[6.205, 2.381, 16.0], [10.239, 0.693, 10.323], [1.812, 1.826, 12.46], [9.895, 1.526, 6.321], [5.695, 3.442, 12.503], [2.95, 8.216, 5.599], [3.441, 2.119, 12.611], [3.954, 6.67, 9.024], [5.643, 10.243, 11.902], [8.458, 8.989, 14.561], [7.539, 0.433, 5.553], [5.524, 9.154, 5.524], [1.636, 0.26, 12.534], [8.316, 4.594, 7.965], [6.54, 9.311, 10.998], [4.426, 3.384, 8.847], [3.224, 4.688, 11.887], [7.206, 4.691, 9.155], [0.935, 2.775, 13.474], [0.412, 2.685, 6.864], [1.203, 8.597, 7.51], [1.874, 0.763, 8.489], [1.94, 2.366, 6.448], [7.25, 6.231, 9.698], [7.833, 6.585, 11.209], [10.326, 4.081, 6.299], [7.068, 9.426, 5.994], [8.041, 10.284, 8.594], [0.317, 2.795, 8.493], [5.426, 8.61, 10.046], [1.076, 3.974, 14.692], [9.375, 7.399, 7.545], [2.1, 6.208, 7.093], [9.219, 7.242, 5.927], [4.06, 9.236, 6.254], [2.875, 1.327, 7.299], [0.789, 5.359, 13.939], [3.12, 4.274, 8.519], [8.546, 5.795, 5.602], [7.15, 4.055, 12.108], [8.716, 10.265, 13.589], [1.636, 7.568, 6.321], [7.508, 8.154, 11.558], [5.764, 4.244, 8.494], [7.449, 3.78, 10.485], [4.185, 3.462, 11.921], [8.265, 1.59, 6.43], [4.161, 8.202, 9.215], [1.536, 7.7, 10.515], [4.442, 2.83, 10.36], [7.54, 10.207, 10.093], [0.289, 7.352, 5.394], [3.415, 0.221, 6.255], [9.343, 6.239, 11.493], [2.793, 8.672, 9.999], [9.588, 9.929, 8.258], [6.934, 5.695, 12.259], [6.583, 1.4, 14.811], [6.852, 8.513, 14.474], [7.849, 1.303, 8.008], [10.303, 8.498, 8.308], [2.657, 5.803, 8.568], [1.593, 6.229, 9.721], [7.112, 9.356, 7.626], [8.732, 4.411, 6.421], [4.313, 8.902, 7.805], [8.168, 8.371, 5.393], [0.756, 1.588, 9.556], [1.599, 2.335, 10.833], [0.143, 8.288, 9.876], [4.19, 2.051, 7.944], [7.878, 3.098, 5.928], [3.587, 9.545, 17.223], [0.351, 5.853, 19.481], [2.052, 8.337, 17.0], [9.595, 7.905, 14.194], [0.348, 4.337, 23.144], [3.614, 3.114, 18.333], [3.849, 4.337, 23.144], [0.349, 9.586, 23.145], [9.101, 1.928, 21.135], [3.915, 0.723, 19.497], [-0.148, 3.83, 15.764], [7.349, 9.585, 23.144], [7.425, 10.219, 17.602], [5.654, 7.298, 15.714], [5.377, 7.221, 19.057], [3.85, 9.585, 23.144], [2.048, 7.183, 18.869], [5.6, 9.903, 21.325], [5.598, 1.93, 21.135], [9.1, 9.902, 21.324], [8.154, 8.946, 18.842], [6.244, 3.812, 18.644], [3.742, 4.664, 16.705], [2.098, 8.435, 22.715], [3.846, 7.145, 23.082], [3.826, 6.028, 19.526], [9.1, 3.186, 22.717], [2.442, 3.787, 15.465], [3.85, 5.77, 21.614], [7.351, 4.336, 23.145], [7.352, 7.144, 23.085], [3.851, 1.896, 23.092], [9.189, 7.291, 19.073], [2.099, 4.654, 21.326], [3.716, 8.464, 18.944], [9.218, 6.191, 17.356], [9.1, 4.65, 21.322], [5.6, 3.185, 22.718], [9.1, 8.434, 22.716], [5.839, 1.233, 17.227], [0.349, 7.144, 23.089], [3.851, 0.523, 21.619], [2.094, 7.181, 21.131], [1.982, 5.654, 17.439], [0.35, 1.895, 23.09], [5.8, 8.69, 17.429], [7.373, 4.969, 17.445], [0.149, 4.721, 17.673], [2.101, 1.933, 21.137], [7.52, 3.278, 16.283], [9.295, 2.059, 19.026], [2.099, 3.187, 22.719], [0.36, 0.732, 19.486], [0.39, 8.34, 19.011], [2.211, 1.757, 18.924], [5.601, 4.653, 21.327], [5.6, 7.178, 21.133], [5.424, 2.17, 19.049], [7.298, 6.267, 19.359], [2.256, 0.55, 17.314], [9.023, 1.035, 17.376], [7.351, 0.52, 21.617], [0.349, 5.772, 21.615], [7.316, 1.014, 19.394], [8.894, 3.93, 18.462], [7.349, 1.894, 23.087], [0.351, 0.523, 21.618], [0.686, 3.024, 18.541], [7.352, 5.77, 21.615], [9.103, 7.178, 21.133], [5.599, 8.435, 22.715], [2.1, 9.906, 21.328], [10.143, 9.563, 12.023], [8.932, 1.939, 14.664], [4.164, 9.032, 15.373], [8.38, 3.658, 13.028], [0.747, 4.802, 11.602], [3.682, 0.436, 10.706], [7.171, 6.013, 15.636], [4.987, 3.388, 15.882], [1.452, 7.677, 12.067], [8.605, 9.421, 16.142], [5.4, 6.022, 17.435], [8.887, 5.783, 14.114], [2.01, 7.415, 14.536], [4.034, 6.206, 15.315], [0.228, 9.889, 17.461], [5.454, 10.288, 14.038]]}, "run_times": ["melt and quench of 2 cells with the learned potential PET-MAD, 64 runs (160 atoms): 1,929 to 5,325 s each on 4 vCPUs (AMD EPYC, Intel Xeon).", "r²SCAN relaxation, 127 runs (160 atoms): 106 to 887 s each on 16 vCPUs (AMD EPYC, Intel Xeon).", "HSE06 single point, 4 runs (160 atoms): 398 to 723 s each on 16 vCPUs (AMD EPYC, Intel Xeon)."]}